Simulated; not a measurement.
{"formula": "Ba2Zn2O2TeSe", "space_group": "P3m1", "property": "elastic stiffness", "method": {"name": "r²SCAN, from the stresses under strains of about 1% with the atoms relaxed, at 0 K", "program": "dft", "known_error": "In our tests of r²SCAN on semiconductors and insulators without moments, the bulk modulus was typically 6% from the measured one (167 crystals), and the shear modulus 4%, mostly too high (57)."}, "notes": ["The constants are the independent ones, in Voigt's notation, with x along a and y in the plane of a and b.", "The first three moduli are a polycrystal's, as Hill's means of Reuss's and Voigt's bounds, and they give the sound speeds and the Debye temperature. The hydrostatic bulk modulus is a single crystal's, in the limit of zero pressure. The minimum conductivity is Cahill's estimate of what vibrations alone would carry in the same solid fully disordered, at high temperature, and isn't the crystal's.", "An elastically stable crystal can still have unstable vibrations.", "The values leave out spin–orbit coupling.", "The remaining notes are on the crystal's structure and ground state.", "The gap of an oxide of Zn, Cd, In or tetravalent Sn in r²SCAN is often half the real one.", "With spin–orbit coupling a gap in r²SCAN is usually too narrow, so it needn't be nearer the real one than the gap without."], "values": {"bulk_modulus_GPa": 51.0, "shear_modulus_GPa": 24.3, "young_modulus_GPa": 63.0, "poisson_ratio": 0.29, "elastically_stable": true, "elastic_constants_GPa": {"C11": 90.7, "C12": 45.3, "C13": 29.6, "C33": 74.8, "C44": 24.6, "C14": 1.6}, "density_g_per_cm3": 5.47, "hydrostatic_bulk_modulus_GPa": 50.4, "bulk_modulus_bounds_GPa": [50.4, 51.7], "shear_modulus_bounds_GPa": [24.2, 24.5], "universal_anisotropy_index": 0.09, "bulk_over_shear_modulus": 2.1, "young_moduli_along_x_y_z_GPa": [64.5, 64.5, 61.9], "linear_compressibilities_along_x_y_z_per_TPa": [5.37, 5.37, 9.12], "longitudinal_sound_speed_km_per_s": 3.91, "transverse_sound_speed_km_per_s": 2.11, "mean_sound_speed_km_per_s": 2.36, "debye_temperature_K": 242, "minimum_lattice_thermal_conductivity_W_per_m_K": 0.54}, "structure": {"cell": {"a": 4.248, "c": 12.517}, "sites": [["Ba", "1a", 0, 0, 0], ["Ba", "1b", "1/3", "2/3", 0.4819], ["Zn", "1c", "2/3", "1/3", 0.2711], ["Zn", "1c", "2/3", "1/3", 0.7892], ["O", "1c", "2/3", "1/3", 0.4217], ["O", "1c", "2/3", "1/3", 0.9403], ["Te", "1a", 0, 0, 0.7044], ["Se", "1b", "1/3", "2/3", 0.2038]], "relaxed_in": "r²SCAN", "starting_structure": "a calculated one from the Open Quantum Materials Database"}, "ground_state": {"method": "r²SCAN", "program": "dft", "energy_above_hull_meV_per_atom": 43, "magnetic_order": "none"}, "run_times": {"this_property": ["r²SCAN relaxation in a fixed cell for the elastic constants, 4 runs (8 atoms, 144 k-points): from 18 s (4 steps) to 26 s (5 steps) on 16 vCPUs (AMD EPYC), summing to 85 s.", "r²SCAN relaxation in a fixed cell for the elastic constants (8 atoms, 144 k-points, 3 steps): 26 s on 4 vCPUs (AMD EPYC).", "Together these used 24 vCPU-minutes."]}}